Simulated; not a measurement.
{"formula": "Rb2MoCl2F4", "space_group": "C2/m", "property": "magnetic ground state among collinear orders", "method": {"name": "r²SCAN+U (U = 2.7 eV on Mo)", "program": "dft", "known_error": "On oxides and halides with a U in our tests, it told rightly whether a magnet has a net moment or is an antiferromagnet in 158 of 184, missed measured ordered moments by 0.3 μB on average, and gave an order to 10 of 11 that really have none. Its competing phases and elements may have used any of our builds. Put on one zero, their energies agreed within 0.13 meV per atom in nine of ten, but about one magnetic run in fifty ended in another state."}, "notes": ["The moments are spins alone, and a site's is that within a sphere whose radius is about 0.4 of its atom's shortest bond. That holds only a third to three quarters of a 4d or 5d ion's spin.", "The gap in r²SCAN+U may be too narrow, but a U on Mo or W can also open a gap in a crystal that is really a metal."], "caution": "Some of these results are doubtful; see the notes after them.", "structure": {"cell": {"a": 12.188, "b": 6.234, "c": 5.16, "beta": 93.24}, "sites": [["Rb", "4i", 0.3597, 0, 0.3432], ["Mo", "2a", 0, 0, 0], ["Cl", "4i", 0.1828, 0, 0.8226], ["F", "8j", 0.0487, 0.2255, 0.2389]], "relaxed_in": "r²SCAN+U (U = 2.7 eV on Mo)", "starting_structure": "a calculated one, made by putting other elements into a structure from the Materials Project or the Crystallography Open Database and relaxing it with the learned potential PET-OMat"}, "values": {"magnetic_order": "antiferromagnetic", "kind_of_order_is_decided_in_this_method": false, "net_moment_μB_per_formula_unit": 0.0, "site_moments_μB": {"Mo": [1.07, -1.07]}, "list_of_orders": [{"order": "the ground state's order (spins opposed in none of the Mo–Mo pairs at 5.16 Å, none at 6.23 Å and all at 6.85 Å)", "energy_meV_per_magnetic_atom": -0.4}, {"order": "spins opposed in none of the Mo–Mo pairs at 5.16 Å, all at 6.23 Å and half at 6.85 Å", "energy_meV_per_magnetic_atom": -0.2}, {"order": "spins opposed in all of the Mo–Mo pairs at 5.16 Å, none at 6.23 Å and all at 6.85 Å", "energy_meV_per_magnetic_atom": -0.2}, {"order": "spins opposed in all of the Mo–Mo pairs at 5.16 Å, all at 6.23 Å and half at 6.85 Å", "energy_meV_per_magnetic_atom": 0.0}, {"order": "parallel spins", "energy_meV_per_magnetic_atom": 0}]}, "ground_state": {"method": "r²SCAN+U", "program": "dft", "energy_above_hull_meV_per_atom": 0}, "notes_on_the_results": {"notes": ["By their coarse meshes of k-points, the list's energies can be several meV off.", "The lowest orders that were compared lie within 1 meV per magnetic atom of each other, so in this method the crystal would order only below about 10 K, if at all, unless other pairs of spins couple more strongly.", "The magnetic order is undecided, since the lowest states are too close to rank with confidence. One of them has a net moment of 2.0 μB per formula unit, and the values are for another. Spins are parallel out to 6.23 Å, and opposed in all of the Mo–Mo pairs at 6.85 Å and in none at 8.09 Å. The spins form alternating (100) layers, 6.1 Å apart.", "This is the lowest state found from seven collinear starts. The list's distances and energies, per Mo, are from rougher runs with fewer k-points, on the structure relaxed from parallel spins. With the full k-points, and relaxed only where that promised a gain, this state lies 0.4 meV per Mo below parallel spins. Relaxing this order promised next to no gain, so its structure is the one to which the parallel start relaxed. The gap depends on the order: in r²SCAN+U and on the same k-points, another state, with a net moment of 2.0 μB per formula unit, has a gap that is 0.12 eV narrower. The list leaves out further states, from +0.2 up.", "The electrons with a U may settle in several states, and this is the lowest that a search found in this cell."]}}